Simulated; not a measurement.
{"subject": "Diffusion of one Nb adatom at a B step (with a triangular microfacet) of Ru(0001)", "series": ["Adatoms at a B step (with a triangular microfacet) of Ru(0001), in which the adatom changes", "Nb adatoms at a B step (with a triangular microfacet) of metals' close-packed faces, in which the substrate's metal changes"], "substrate": "The cell has Ru₁₀₈ and one adatom, in 8.07 × 19.12 Å at 90°, and is 24.6 Å high. It was cut from the hcp crystal (a = 2.691 Å in PBEsol, and r²SCAN+rVV10's c/a of 1.577), with close-packed rows along x, and its lowest 54 atoms are held. The slab is the vicinal (1 0 -1 8) face, whose straight steps have no kinks and lie only four or five rows apart. The clean slab was relaxed in each semilocal method, also from one random shake, which found nothing lower by over 0.02 eV. No other reconstruction was tried, whatever the real face does.", "method": {"PBEsol": "Plane-wave PAW in the DFT code, with a cutoff of 420 eV (the middle of a smooth one), 4 × 2 k-points shifted off Γ, Gaussian smearing of 0.15 eV extrapolated to zero, and a dipole correction. Sites and saddles were run without spin, unless a test of each found a lower magnetic state. Each site and saddle is converged to 0.03 eV/Å on DFT's own forces, and each saddle's DFT curvature along its path is negative or nearly zero, unless a doubt says otherwise. Forces had an SCF tolerance of 1e-6 eV an atom, which is looser than the default. Each energy had the default, and the program's search for lower electronic states. In a magnetic slab that search keeps the order of the slab's moments.", "r²SCAN+rVV10": "Converged in the same way at its own lattice constant (+0.2%), with a cutoff of 450 eV. Its points began at PBEsol's, and it had no search of its own for other sites or paths.", "RPBE": "Converged in the same way at its own lattice constant (+1.6%), with a cutoff of 420 eV. Its points began at PBEsol's, and it had no search of its own for other sites or paths.", "search": "The learned potential PET-MAD-S v1.6.0 and then PET-OMAD-S v1.0.0, corrected to this case's 39 PBEsol points, proposed the structures. From 17 unlike places it found 7 sites and traced 4 paths between sites, and 1 exchange with one surface atom, of which DFT followed the lowest if it came within about 0.6 eV of the hops. Every energy here is DFT's, but which sites a saddle joins, and the stability of each point in other directions, rest on that corrected potential.", "left_out": "The energies have no zero-point or thermal part, and no spin–orbit coupling. The cell is neutral, and the surface has no defects but those named."}, "known_errors": ["Against 5 measured barriers along steps, r²SCAN+rVV10's median error is 35% (0.27 eV), and against 10 measured Ehrlich–Schwoebel barriers it is 0.15 eV (120% of their mean size), with 0.68 eV the worst. PBEsol's are 39% and 136%, and RPBE's 30% and 98%. Always guessing the median measured value would err by 18% and 0.05 eV (44%), so both miss our marks. It was noticed afterwards that one measured descent probably counts from a trap at the step's brink. Counted so, r²SCAN+rVV10's median error falls to 0.10 eV (85%), which still misses. Real steps have kinks, at which descent can be easier. On flat faces, mostly of metals, r²SCAN+rVV10's barriers have a median error of 26% against 87 measurements, which misses our mark of 20%.", "Against 26 measured adsorption energies of metal atoms, nearly all on metals, r²SCAN+rVV10's median error is 26% (0.53 eV; always guessing the measured median gives 15%), and it binds too strongly in 21. That misses our mark of 10%.", "A harder search from other starts, begun on another potential, was made for 7 random cases of this sort (1 slower one had not ended, and may do worse). It changed none of 27 barriers by over 0.03 eV, and 1 more had a value in only one of the searches. Rearranged structures are only met by chance, and it met one over 0.1 eV below the usual search's lowest in none of those cases.", "In 4 random cases at steps, one more layer with a finer k-mesh and more vacuum changed barriers by a mean of 0.02 eV (4% of their mean size) and at most 0.05 eV, and adsorption energies by a mean of 0.01 eV (1% or less of their mean size) and at most 0.01 eV. It changed one case's Ehrlich–Schwoebel barriers by more, from +0.09 to -0.06 eV by a hop, and from -0.07 to -0.16 by exchange. Wider terraces weren't tried. "], "meanings": "An adsorption energy is from the clean slab and the free atom, and is negative where the atom binds. The terrace's hop runs along the step, between the first and second rows behind the edge's own. A barrier for descending counts from the lowest site at the brink, or from the terrace's if the brink has none. An Ehrlich–Schwoebel barrier is the descent's saddle less that of the terrace's hop. In an exchange the adatom takes the place of an atom of the edge, and pushes it out to the step's foot. Exchange on the terrace and along the foot isn't covered, though on some (100) faces it is the terrace's easier move.", "doubts": ["Some of these results are doubtful; see the notes after them."], "energies_eV": {"barrier for hopping on the terrace": {"PBEsol": 0.505, "r²SCAN+rVV10": 0.512, "RPBE": 0.466}, "barrier for hopping along the step's foot": {"PBEsol": 0.542, "r²SCAN+rVV10": 0.557, "RPBE": 0.502}, "barrier for descending by a hop": {"PBEsol": 1.012, "r²SCAN+rVV10": 0.996, "RPBE": 0.885}, "barrier for descending by exchange": {"PBEsol": 0.569, "r²SCAN+rVV10": 0.502, "RPBE": 0.482}, "adsorption energy at the step's foot": {"PBEsol": -8.168, "r²SCAN+rVV10": -7.312, "RPBE": -6.748}}, "agreement_between_methods": ["The barrier for hopping along the step's foot spans 0.055 eV among these 3 methods, or 10% of their mean size.", "The adsorption energy at the step's foot spans 1.420 eV among these 3 methods, or 19% of their mean size.", "Of descent by a hop and descent by exchange, descent by exchange is lower in PBEsol, r²SCAN+rVV10 and RPBE.", "They agree on the sign of each energy that more than one of them gives."], "rates_per_second": {"about": "At 25, 100, 250 and 400 °C, for crossing one copy of that saddle from the site that its barrier counts from, by transition-state theory with no tunnelling or recrossing. Every method takes PBEsol's prefactors, which treat the adatom alone, on a held slab, as a quantum harmonic oscillator. The prefactors haven't been checked against measurements, and an error of 0.1 eV in a barrier changes a rate 49-fold at 25 °C and 5.6-fold at 400 °C.", "hopping on the terrace": {"prefactor": "3.0e12, 3.0e12, 3.0e12, 3.0e12 (from vibrations of 3.1, 3.2 and 7.4 THz at the site, and 3.3 and 7.2 THz across the saddle)", "PBEsol": "8.8e3, 4.6e5, 4.1e7, 5.0e8", "r²SCAN+rVV10": "6.7e3, 3.7e5, 3.5e7, 4.4e8", "RPBE": "4.0e4, 1.5e6, 9.8e7, 9.7e8", "fastest_over_slowest": "6, 4.2, 2.8, 2.2"}, "hopping along the step's foot": {"prefactor": "2.2e12, 2.2e12, 2.2e12, 2.2e12 (from vibrations of 2.6, 3.6 and 6.4 THz at the site, and 4.9 and 5.8 THz across the saddle)", "PBEsol": "1.5e3, 1.0e5, 1.3e7, 1.9e8", "r²SCAN+rVV10": "8.4e2, 6.5e4, 9.3e6, 1.5e8", "RPBE": "7.1e3, 3.6e5, 3.2e7, 3.8e8", "fastest_over_slowest": "8.5, 5.5, 3.4, 2.6"}, "descending by a hop": {"prefactor": "2.3e12, 2.3e12, 2.3e12, 2.3e12 (from vibrations of 3.0, 3.2 and 7.4 THz at the site, and 4.2 and 7.4 THz across the saddle)", "PBEsol": "1.8e-5, 4.9e-2, 4.1e2, 6.0e4", "r²SCAN+rVV10": "3.3e-5, 8.0e-2, 5.8e2, 7.9e4", "RPBE": "2.5e-3, 2.5e0, 6.8e3, 5.4e5", "fastest_over_slowest": "1.4e2, 52, 17, 8.9"}, "descending by exchange": {"prefactor": "3.0e12, 3.0e12, 3.0e12, 3.0e12 (assumed to be that for hopping on the terrace, so these rates may be tenfold off or more)", "PBEsol": "7.3e2, 6.2e4, 9.9e6, 1.7e8", "r²SCAN+rVV10": "9.9e3, 5.0e5, 4.4e7, 5.2e8", "RPBE": "2.2e4, 9.3e5, 6.8e7, 7.4e8", "fastest_over_slowest": "30, 15, 6.9, 4.5"}}, "sites_and_saddles_in_PBEsol": {"terrace site": {"nearest_neighbours_A": "2 Ru at 2.37, 1 Ru at 2.42", "distance_beyond_the_edge's_row_A": -3.79, "height_over_the_edge's_row_A": 1.82, "most_displaced_atom_of_the_slab": "Ru, by 0.12 Å", "adatom's_Bader_charge_e": 0.8, "adatom's_Hirshfeld_moment_muB": 0.0, "change_in_the_work_function_eV": -0.49, "atoms_around_the_adatom_A": "Nb 0.00 0.00 0.00; Ru 1.42 -0.41 -1.85; Ru -1.42 -0.41 -1.85; Ru 0.00 2.03 -1.32; Ru 0.00 -2.63 -2.41; Ru 2.70 1.95 -1.39; Ru -2.70 1.95 -1.39; Ru 0.00 0.87 -3.75"}, "saddle on the terrace": {"energy_over_the_terrace_site_eV": 0.505, "nearest_neighbours_A": "1 Ru at 2.31, 1 Ru at 2.35, 1 Ru at 2.54", "distance_beyond_the_edge's_row_A": -3.16, "height_over_the_edge's_row_A": 1.84, "most_displaced_atom_of_the_slab": "Ru, by 0.13 Å", "adatom's_Bader_charge_e": 0.8, "adatom's_Hirshfeld_moment_muB": 0.0, "change_in_the_work_function_eV": -0.49, "adatom's_rough_share_of_the_motion_along_the_path": 0.91, "atoms_around_the_adatom_A": "Nb 0.00 0.00 0.00; Ru 0.27 -1.07 -2.03; Ru -1.17 1.41 -1.47; Ru 1.59 1.35 -1.46; Ru -2.47 -0.98 -2.04; Ru 0.22 3.52 -1.08; Ru 2.94 -0.97 -2.05; Ru -1.11 0.27 -3.90"}, "site at the brink": {"energy_over_the_terrace_site_eV": 0.203, "nearest_neighbours_A": "1 Ru at 2.36, 2 Ru at 2.38", "distance_beyond_the_edge's_row_A": -1.43, "height_over_the_edge's_row_A": 1.8, "most_displaced_atom_of_the_slab": "Ru, by 0.13 Å", "adatom's_Bader_charge_e": 0.78, "adatom's_Hirshfeld_moment_muB": 0.0, "change_in_the_work_function_eV": -0.49, "atoms_around_the_adatom_A": "Nb 0.00 0.00 0.00; Ru 0.00 1.89 -1.41; Ru -1.43 -0.45 -1.85; Ru 1.43 -0.45 -1.85; Ru -2.72 1.78 -1.41; Ru 2.72 1.78 -1.41; Ru 0.00 -2.67 -2.40; Ru 0.00 0.83 -3.73"}, "saddle of the descent by a hop": {"energy_over_the_terrace_site_eV": 1.215, "nearest_neighbours_A": "2 Ru at 2.23", "distance_beyond_the_edge's_row_A": 0.66, "height_over_the_edge's_row_A": 1.64, "most_displaced_atom_of_the_slab": "Ru, by 0.12 Å", "adatom's_Hirshfeld_moment_muB": 0.0, "change_in_the_work_function_eV": -0.53, "adatom's_rough_share_of_the_motion_along_the_path": 0.97, "atoms_around_the_adatom_A": "Nb 0.00 0.00 0.00; Ru 1.44 -0.29 -1.68; Ru -1.44 -0.29 -1.68; Ru 0.00 -2.47 -2.18; Ru 0.00 1.08 -3.49; Ru 2.72 -2.50 -2.22; Ru -2.72 -2.50 -2.22"}, "saddle of the descent by exchange": {"energy_over_the_terrace_site_eV": 0.772, "nearest_neighbours_A": "1 Ru at 2.23, 2 Ru at 2.45", "height_over_the_edge's_row_A": 1.28, "most_displaced_atom_of_the_slab": "Ru, by 1.18 Å, with its neighbours 1 Nb at 2.23 Å", "adatom's_Bader_charge_e": 0.86, "adatom's_Hirshfeld_moment_muB": 0.0, "change_in_the_work_function_eV": -0.41, "adatom's_rough_share_of_the_motion_along_the_path": 0.39, "atoms_around_the_adatom_A": "Nb 0.00 0.00 0.00; Ru 0.00 2.10 -0.75; Ru 1.42 -1.25 -1.56; Ru -1.42 -1.25 -1.56; Ru 2.69 1.01 -1.07; Ru -2.69 1.01 -1.07; Ru 0.00 0.04 -3.37; Ru 1.35 2.34 -2.88; Ru -1.35 2.34 -2.88; Ru 0.00 -3.48 -2.08"}, "site at the step's foot": {"nearest_neighbours_A": "1 Ru at 2.45, 2 Ru at 2.49, 2 Ru at 2.72", "distance_beyond_the_edge's_row_A": 2.38, "height_over_the_edge's_row_A": -0.13, "most_displaced_atom_of_the_slab": "Ru, by 0.09 Å", "adatom's_Bader_charge_e": 0.88, "adatom's_Hirshfeld_moment_muB": 0.0, "change_in_the_work_function_eV": -0.22, "atoms_around_the_adatom_A": "Nb 0.00 0.00 0.00; Ru 0.00 -1.06 -2.21; Ru -1.39 1.26 -1.65; Ru 1.39 1.26 -1.65; Ru -1.36 -2.33 -0.36; Ru 1.36 -2.33 -0.36; Ru -2.70 -1.00 -2.12; Ru 2.70 -1.00 -2.12; Ru 0.00 3.56 -1.20; Ru 0.00 0.97 -3.90"}, "saddle along the step's foot": {"energy_over_the_terrace_site_eV": -0.218, "nearest_neighbours_A": "1 Ru at 2.33, 1 Ru at 2.34, 2 Ru at 2.73", "distance_beyond_the_edge's_row_A": 2.23, "height_over_the_edge's_row_A": 0.01, "most_displaced_atom_of_the_slab": "Ru, by 0.13 Å", "adatom's_Bader_charge_e": 0.89, "adatom's_Hirshfeld_moment_muB": 0.0, "change_in_the_work_function_eV": -0.28, "adatom's_rough_share_of_the_motion_along_the_path": 0.95, "atoms_around_the_adatom_A": "Nb 0.00 0.00 0.00; Ru 0.00 -2.28 -0.44; Ru 0.00 1.48 -1.81; Ru -1.35 -0.84 -2.22; Ru 1.35 -0.84 -2.22; Ru -2.70 -2.18 -0.47; Ru 2.71 -2.18 -0.47; Ru -2.70 1.43 -1.80; Ru 2.70 1.43 -1.80; Ru -1.34 3.74 -1.33; Ru 1.35 3.74 -1.33"}}, "clean_surface": {"work_function_eV": {"PBEsol": 4.85, "r²SCAN+rVV10": 4.81, "RPBE": 4.54}, "largest_Hirshfeld_moment_of_an_atom_muB": {"PBEsol": 0.0, "r²SCAN+rVV10": 0.88, "RPBE": 0.0}}, "free_atom": {"moment_muB": {"PBEsol": 5.0, "r²SCAN+rVV10": 5.0, "RPBE": 5.0}, "has_fractional_occupations_in": ["PBEsol"]}, "notes_on_the_results": {"doubts": ["The clean slab is magnetic in r²SCAN+rVV10 (up to 0.88 μB on an atom), but not in PBEsol and RPBE. That magnetism may be an error of the functional, which its values then carry."]}, "run_times": ["r²SCAN+rVV10 relaxation of a bulk metal in the DFT code (2 atoms): 12 s on 8 vCPUs (AMD EPYC).", "r²SCAN+rVV10 relaxation of a clean slab (108 atoms): 201 s on one H100.", "PBEsol relaxation of a bulk metal in the DFT code (2 atoms): 8 s on 8 vCPUs (AMD EPYC).", "PBEsol relaxation of a clean slab, 2 runs (108 atoms): 13 to 35 s each on one H100.", "search for sites and paths on the learned potential PET-MAD-S v1.6.0 (109 atoms): 314 s on 8 vCPUs (Intel Xeon).", "PBEsol single points that steer the search in the DFT code, 7 runs (109 atoms): 14 to 25 s each on one H100.", "search for sites and paths on the learned potential PET-OMAD-S v1.0.0, corrected to the DFT points so far, 3 runs (109 atoms): 143 to 344 s each on 8 vCPUs (Intel Xeon).", "PBEsol points that settle a minimum, and its search for lower states, in the DFT code, 4 runs (109 atoms): 36 to 81 s each on one H100.", "PBEsol points that settle a saddle, and its search for lower states, in the DFT code, 4 runs (109 atoms): 44 to 76 s each on one H100.", "PBEsol single point of a clean slab, with the search for lower states, in the DFT code (108 atoms): 27 s on one H100.", "PBEsol states of a free atom in the DFT code (1 atoms): 28 s on 8 vCPUs (AMD EPYC).", "PBEsol single points for the adatom's vibrations in the DFT code, 6 runs (109 atoms): 28 to 39 s each on one H100.", "r²SCAN+rVV10 single point of a clean slab, with the search for lower states, in the DFT code (108 atoms): 150 s on one H100.", "r²SCAN+rVV10 states of a free atom in the DFT code (1 atoms): 89 s on 8 vCPUs (AMD EPYC).", "r²SCAN+rVV10 points that settle a minimum, and its search for lower states, in the DFT code, 3 runs (109 atoms): 217 to 296 s each on one H100.", "r²SCAN+rVV10 points that settle a saddle, and its search for lower states, in the DFT code, 4 runs (109 atoms): 290 to 357 s each on one H100.", "RPBE relaxation of a bulk metal in the DFT code (2 atoms): 8 s on 8 vCPUs (AMD EPYC).", "RPBE relaxation of a clean slab, 2 runs (108 atoms): 15 to 30 s each on one H100.", "RPBE single point of a clean slab, with the search for lower states, in the DFT code (108 atoms): 28 s on one H100.", "RPBE states of a free atom in the DFT code (1 atoms): 17 s on 8 vCPUs (AMD EPYC).", "RPBE points that settle a minimum, and its search for lower states, in the DFT code, 3 runs (109 atoms): 44 to 58 s each on one H100.", "RPBE points that settle a saddle, and its search for lower states, in the DFT code, 4 runs (109 atoms): 44 to 56 s each on one H100."]}